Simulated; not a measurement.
{"series": "Adsorption of the hydrides of C, N, O and F on bare α-Al₂O₃(0001), beyond DFT", "what_changes": "the element", "about": "These values are gathered from the members' own records, and the series may have further members that aren't given here. A pair of members is compared in the methods that have both. The methods disagree on it if two put it in opposite orders, each by more than any stated margin, and it's otherwise too close to tell if one is within that margin. Signs are counted likewise. A percentage is null where the mean size is within the margin. Agreement between methods doesn't show that they're right.", "quantities": [{"quantity": "adsorption energy, in eV", "methods_and_checks": ["Plane-wave PAW DFT, with one adsorbate in a periodic slab's cell. A learned potential proposed the poses, r²SCAN+rVV10 relaxed the best, and the other functionals took its lowest structure, which they relaxed again on metals and left as it was elsewhere, so another form may be lower in them. Each value is for the lowest structure found in which the adsorbate stays whole, counted from the clean slab and the free adsorbate, and is negative for binding. A member that reacted in every start, or in effect in its lowest structure, is missing. Reactions weren't searched for and no barrier was calculated, so a member with no remark on a lower product may be only metastable too. Members can also differ in their cell, as each one's coverage shows, and unlike surfaces in their slab's thickness and in how fully they're ended. The methods beyond DFT are single points on r²SCAN+rVV10's structures. The RPA takes the whole slab and PBEsol's orbitals, and rSE adds renormalised single excitations. A CCSD(T)-corrected value is RPA+rSE's on the slab, or failing that r²SCAN+rVV10's, plus CCSD(T)'s difference from it on a capped cluster."], "members": [{"member": "CH4", "note": "0.7 per nm²; C partly bonded to the surface's Al at 2.38 Å; in RPA+rSE its class passed our check against measurements", "RPA+rSE": -0.3, "RPA": -0.22, "r²SCAN+rVV10": -0.38, "rev-vdW-DF2": -0.29, "RPBE-D3": -0.26, "HSE06-D3": -0.4, "ωB97M-V": -0.37}, {"member": "NH3", "note": "0.7 per nm²; N bonded to the surface's Al at 1.97 Å; in RPA+rSE its class passed our check against measurements", "RPA+rSE": -1.77, "RPA": -1.71, "r²SCAN+rVV10": -1.83, "rev-vdW-DF2": -1.68, "RPBE-D3": -1.58, "HSE06-D3": -1.84, "ωB97M-V": -1.78}, {"member": "H2O", "note": "0.7 per nm²; O bonded to the surface's Al at 1.93 Å; in RPA+rSE its class passed our check against measurements", "RPA+rSE": -1.36, "RPA": -1.28, "r²SCAN+rVV10": -1.43, "rev-vdW-DF2": -1.27, "RPBE-D3": -1.16, "HSE06-D3": -1.38, "ωB97M-V": -1.37}], "agreement": {"margin": 0.05, "all methods": {"on_each_member's_sign": {"agree": 3, "disagree": 0}, "on_each_pair's_order": {"agree": 3, "disagree": 0}}, "RPA against RPA+rSE": {"on_each_member's_sign": {"agree": 3, "disagree": 0}, "on_each_pair's_order": {"agree": 3, "disagree": 0}, "mean_difference": 0.0733, "mean_absolute_difference_as_percent_of_the_mean_size": 6.4, "mean_absolute_difference_in_changes_between_members_as_percent_of_their_mean_size": 1.4}, "r²SCAN+rVV10 against RPA+rSE": {"on_each_member's_sign": {"agree": 3, "disagree": 0}, "on_each_pair's_order": {"agree": 3, "disagree": 0}, "mean_difference": -0.07, "mean_absolute_difference_as_percent_of_the_mean_size": 6.1, "mean_absolute_difference_in_changes_between_members_as_percent_of_their_mean_size": 1.4}, "rev-vdW-DF2 against RPA+rSE": {"on_each_member's_sign": {"agree": 3, "disagree": 0}, "on_each_pair's_order": {"agree": 3, "disagree": 0}, "mean_difference": 0.0633, "mean_absolute_difference_as_percent_of_the_mean_size": 5.5, "mean_absolute_difference_in_changes_between_members_as_percent_of_their_mean_size": 5.4}, "RPBE-D3 against RPA+rSE": {"on_each_member's_sign": {"agree": 3, "disagree": 0}, "on_each_pair's_order": {"agree": 3, "disagree": 0}, "mean_difference": 0.143, "mean_absolute_difference_as_percent_of_the_mean_size": 12.5, "mean_absolute_difference_in_changes_between_members_as_percent_of_their_mean_size": 10.9}, "HSE06-D3 against RPA+rSE": {"on_each_member's_sign": {"agree": 3, "disagree": 0}, "on_each_pair's_order": {"agree": 3, "disagree": 0}, "mean_difference": -0.0633, "mean_absolute_difference_as_percent_of_the_mean_size": 5.5, "mean_absolute_difference_in_changes_between_members_as_percent_of_their_mean_size": 5.4}, "ωB97M-V against RPA+rSE": {"on_each_member's_sign": {"agree": 3, "disagree": 0}, "on_each_pair's_order": {"agree": 3, "disagree": 0}, "mean_difference": -0.03, "mean_absolute_difference_as_percent_of_the_mean_size": 2.6, "mean_absolute_difference_in_changes_between_members_as_percent_of_their_mean_size": 4.1}}}]}